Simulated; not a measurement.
{"formula": "BaCaCoO4", "space_group": "P2_1/m", "property": "electric field gradients and quadrupole couplings", "method": {"name": "r²SCAN+U (U = 2.3 eV on Co)", "program": "dft", "known_error": "In our tests on 74 crystals, none a known magnet or with a U, 83 quadrupole couplings lay typically 10% from the measured ones, but small ones can be far off, and in four salts with nearly degenerate d orbitals Fe's Mössbauer splittings were mostly 1.6 to 3 times too large."}, "notes": ["The gradients are for atoms at rest. Vzz is the tensor's principal value of largest size. A coupling is the size of eQVzz/h, for the isotope's tabulated quadrupole moment Q (Stone, IAEA, INDC(NDS)-0833, 2021). A site's number counts its element's sites in the structure's order.", "The gradients are those of the magnetic state, whose order, uneven filling of the orbitals or slight distortion can give a site a gradient or an asymmetry that the structure's symmetry forbids. Where it makes a site's atoms differ, the largest is given. An NQR line leaves out the hyperfine field of that order, which would split it.", "The remaining notes are on the crystal's structure and ground state.", "In our tests on oxides, the gap in r²SCAN with a U missed measured ones by 0.5 eV on average, and was about as often too wide as too narrow.", "r²SCAN+U can choose the wrong magnetic order, or give one to a crystal that really has none."], "caution": "Some of these results are doubtful; see the notes after them.", "values": {"sites": {"Ba": {"Vzz_1e21_V_per_m2": -14.0, "asymmetry": 0.17, "isotope": "137Ba", "quadrupole_coupling_size_MHz": 79.8, "highest_NQR_line_MHz": 40.1}, "Ca": {"Vzz_1e21_V_per_m2": -2.3, "asymmetry": 0.82, "isotope": "43Ca", "quadrupole_coupling_size_MHz": 2.27, "highest_NQR_line_MHz": 0.452}, "Co": {"Vzz_1e21_V_per_m2": 3.55, "asymmetry": 0.66, "Vzz_axis": "along b", "isotope": "59Co", "quadrupole_coupling_size_MHz": 36.1, "highest_NQR_line_MHz": 7.38}, "O1": {"Vzz_1e21_V_per_m2": 2.71, "asymmetry": 0.46, "isotope": "17O", "quadrupole_coupling_size_MHz": 1.68, "highest_NQR_line_MHz": 0.485}, "O2": {"Vzz_1e21_V_per_m2": 2.4, "asymmetry": 0.38, "isotope": "17O", "quadrupole_coupling_size_MHz": 1.48, "highest_NQR_line_MHz": 0.433}, "O3": {"Vzz_1e21_V_per_m2": 3.78, "asymmetry": 0.41, "isotope": "17O", "quadrupole_coupling_size_MHz": 2.34, "highest_NQR_line_MHz": 0.681}}}, "structure": {"cell": {"a": 5.673, "b": 5.771, "c": 7.158, "beta": 108.22}, "sites": [["Ba", "2e", 0.2196, 0.25, 0.4317], ["Ca", "2e", 0.3014, 0.25, 0.9589], ["Co", "2e", 0.7483, 0.25, 0.8246], ["O", "2e", 0.9388, 0.25, 0.6661], ["O", "2e", 0.9458, 0.25, 0.0687], ["O", "4f", 0.4675, 0.5115, 0.219]], "relaxed_in": "r²SCAN+U (U = 2.3 eV on Co)", "starting_structure": "a calculated one from the Alexandria database"}, "ground_state": {"method": "r²SCAN+U", "program": "dft", "energy_above_hull_meV_per_atom": 99, "magnetic_order": "antiferromagnetic"}, "notes_on_the_results": {"notes": ["By Löwdin's projections, Co's d orbitals hold 6.90 electrons, and dxy + dx²−y² − (dxz + dyz)/2 − dz² is +0.02, with z along the axis of Vzz. These counts move charge from anions to cations, so they compare only between sites with like neighbours, and to about 0.03 electron. A positive imbalance makes Vzz more positive, but uneven p orbitals, which aren't counted, often outweigh it.", "Where the asymmetry is near 1, Vzz's sign and axis say little."]}, "run_times": {"this_property": ["r²SCAN+U single point with electric field gradients (28 atoms, 100 k-points, spin-polarised): 80 s on 16 vCPUs (AMD EPYC).", "r²SCAN+U single point (28 atoms, 100 k-points, spin-polarised): 1.9 min on 16 vCPUs (AMD EPYC).", "Together these used 52 vCPU-minutes."]}}